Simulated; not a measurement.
{"formula": "SrTiO3", "space_group": "I4/mcm", "property": "point defect", "of": {"defect": "O vacancy", "site": ["O", "4a", 0, 0, 0.25]}, "method": {"name": "r²SCAN supercell at one k-point, searched from several starting structures in PBEsol, corrected for its size, and set against HSE06's band edges", "program": "VASP 6.6.1, with our DFT code for the band edges and the permittivity, and pydefect 0.10.1 for the correction", "known_error": "Seven anion vacancies' levels were 0.6 eV from measured ones on average; formation energies were 0.5 eV off for Schottky and Frenkel pairs, nearly all in halides, and a like calculation of neutral oxygen vacancies was 0.8 eV off."}, "notes": ["In such a compound of Ti, HSE06's gap may be too wide as well as too narrow, and the levels' depths err with it. The edges' error also passes into the formation energies of charged states, and of those with a shallow or localised carrier.", "The remaining notes are on the crystal's structure and ground state.", "The gap in r²SCAN is typically 20 to 30% too narrow, by our tests."], "caution": "Some of these results are doubtful; see the notes after them.", "structure": {"cell": {"a": 5.518, "c": 7.827}, "sites": [["Sr", "4b", 0, 0.5, 0.25], ["Ti", "4c", 0, 0, 0], ["O", "4a", 0, 0, 0.25], ["O", "8h", 0.2333, 0.7333, 0]], "relaxed_in": "r²SCAN", "starting_structure": "a calculated one from the Materials Project"}, "values": {"host_band_gap_eV": 3.39, "stable_charges": [2, 1, 0], "further_charges_may_be_stable": true, "transition_levels": [{"charges": "+2/+1", "above_valence_band_eV": 3.38, "below_conduction_band_eV": 0.0, "kind": "shallow donor"}, {"charges": "+1/0", "above_valence_band_eV": 3.38, "below_conduction_band_eV": 0.0, "kind": "shallow donor"}], "formation_energy_with_fermi_level_at_valence_band_top_eV": {"+2": -6.44, "+1": -3.05, "0": 0.33}, "formation_energy_with_fermi_level_in_mid_gap_eV": -3.05, "growth_for_these_energies": {"favours_the_defect": "most", "chemical_potentials_from_elements_at_0_K_eV": {"O": -5.39}, "in_equilibrium_with": ["solid Sr₄Ti₃O₁₀ from the Materials Project", "solid Ti₂O from the Materials Project"]}, "opposite_growth": {"chemical_potentials_from_elements_at_0_K_eV": {"O": -1.1}, "in_equilibrium_with": ["O₂ gas at 1000 K and 1 bar"], "adds_to_formation_energy_eV": 4.29}}, "ground_state": {"method": "r²SCAN", "program": "our DFT code", "energy_above_hull_meV_per_atom": 0, "magnetic_order": "none"}, "notes_on_the_results": {"notes": ["By its imaginary polar vibration the perfect crystal would distort at 0 K, and these numbers are for the undistorted form.", "Charges from +2 to 0 were calculated, in a supercell of 60 atoms whose images lie 9.6 Å apart. There, at one mean-value k-point, away from Γ, VASP relaxed seven defect structures with PBEsol, and then, with r²SCAN, the best at each charge that the defect held. A relaxation stops, often at its first step in the second functional, once it is predicted to gain under 4 meV more in the first or 8 meV in the second, and that gain is counted. One that runs out of steps may have up to 50 meV left. The size correction (after Kumagai and Oba) uses a static permittivity taken as over 200. In our DFT code's perturbation theory with r²SCAN a polar vibration is imaginary, at 88i cm⁻¹, so the crystal has no static permittivity of its own, and that vibration is taken as real and very soft. Of two sites it is on the one that is lowest at a charge of +2, by 0.01 eV in PBEsol. Its other charges were started only there, and on another site its levels may differ.", "Aligned by the mean electrostatic potential, HSE06's valence-band top lies 0.70 eV below r²SCAN's, and its conduction-band bottom 0.40 eV above r²SCAN's, whose gap is 2.29 eV with the supercell's settings. Unless it is said below, a deep level stays put while those edges move, so its depth changes by that edge's shift.", "The level (+2/+1) is shallow: no deeper state of its electron was found by a search that began in PBEsol, and a hydrogen-like model with a calculated band mass of 0.84 free-electron masses binds it by under 0.01 eV. The level (+1/0) is shallow: no deeper state of its electron was found by a search that began in PBEsol, and a hydrogen-like model with a calculated band mass of 0.84 free-electron masses binds it by under 0.01 eV.", "At a charge of +2, its 2 nearest Ti (at first 1.96 Å away) move about 0.15 Å outwards.", "No run was made at a negative charge, since the search stops where PBEsol shows no level of the defect's own for more electrons, so such a state isn't ruled out.", "O₂ is taken as no richer than at 1000 K and 1 bar, and all else is at 0 K. With the Fermi level less than 3.22 eV above the valence-band top its energy is below zero, so it would form until it had pushed the Fermi level back."]}, "run_times": {"this_property": ["Our DFT code, r²SCAN single point, 2 runs (10 atoms): 5 s (75 k-points) and 8 s (7×7×7 k-mesh) on 4 vCPUs (AMD EPYC).", "Our DFT code, HSE06 single point with band energies (10 atoms, 75 k-points, bands at 3 k-points): 20 s on 16 vCPUs (AMD EPYC).", "Our DFT code, r²SCAN single point with band energies (10 atoms, 6×6×6 k-mesh, bands at 4 k-points): 7 s on 4 vCPUs (AMD EPYC).", "Our DFT code, r²SCAN DFPT Γ-point phonons, permittivity and Born charges with their ground state (10 atoms, 5×5×5 k-mesh, further k-points of its own for the field's response): 16 s on 16 vCPUs (AMD EPYC).", "pydefect, finite-size charge corrections, 6 runs: 2 s each on 4 vCPUs, summing to 12 s.", "Its runs, timed or not, include those on the perfect crystal, and any on an element, but not those behind its hull of competing phases."]}}